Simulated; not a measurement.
{"formula": "MgNb4O10", "space_group": "P1", "property": "band gap", "method": {"name": "HSE06, without phonons or spin–orbit coupling, but for the values that name the coupling", "program": "dft", "known_error": "In our tests on 150 semiconductors to which it gave 1 to 4 eV, HSE06 missed the measured gap by 0.3 eV on average, and was up to about 1 eV too narrow in ionic ones."}, "notes": ["HSE06's band edges were sought on its k-mesh, at points where the ground state's bands lie at or near their edges, and where its own levels pointed to a narrower gap. So a place that symmetry doesn't fix is usually taken from those bands, and is only rough.", "Coordinates of k are in the reciprocal axes of the conventional cell."], "caution": "The crystal's structure or ground state is in some doubt; see the notes after the results.", "structure": {"cell": {"a": 5.039, "b": 5.611, "c": 6.911, "alpha": 76.69, "beta": 69.39, "gamma": 89.98}, "sites": [["Mg", "1a", 0, 0, 0], ["Nb", "1a", 0.1622, 0.4451, 0.6221], ["Nb", "1a", 0.3568, 0.8458, 0.2816], ["Nb", "1a", 0.6343, 0.9207, 0.6843], ["Nb", "1a", 0.8944, 0.3804, 0.2153], ["O", "1a", 0.009, 0.7988, 0.5483], ["O", "1a", 0.1008, 0.6855, 0.1521], ["O", "1a", 0.1835, 0.1491, 0.1722], ["O", "1a", 0.3172, 0.1258, 0.7226], ["O", "1a", 0.419, 0.6434, 0.714], ["O", "1a", 0.506, 0.4953, 0.3419], ["O", "1a", 0.6363, 0.0183, 0.3374], ["O", "1a", 0.6565, 0.8931, 0.9551], ["O", "1a", 0.8968, 0.2857, 0.5337], ["O", "1a", 0.8962, 0.3755, 0.944]], "relaxed_in": "r²SCAN", "starting_structure": "a calculated one from the Materials Project"}, "values": {"band_gap_eV": 1.27, "gap_type": "indirect", "valence_top_at": "near k = (0.38, 0.13, 0.53)", "conduction_bottom_at": "near k = (0.17, 0.13, −0.33)", "least_direct_gap_eV": 1.33, "least_direct_gap_at": "near k = (0.17, 0.14, −0.35)", "band_gap_with_spin_orbit_eV": 1.26}, "ground_state": {"method": "r²SCAN", "program": "dft", "energy_above_hull_meV_per_atom": 73, "band_gap_eV": 0.55, "magnetic_order": "none"}, "notes_on_the_results": {"notes": ["The gap with spin–orbit coupling is HSE06's, less the 0.01 eV that the coupling takes from the gap in r²SCAN on this structure.", "The remaining notes are on the crystal's structure and ground state.", "Learned potentials relaxed some other structures of this formula and put them higher, and DFT didn't calculate them, so one may still be lower."]}, "run_times": {"this_property": ["HSE06 single point with band energies (15 atoms, 96 k-points, bands at 3 k-points): 3.5 min on 16 vCPUs (AMD EPYC).", "r²SCAN+SOC single point with band energies (15 atoms, 96 k-points, with a search for the band edges over many further k-points): 4.7 min on 16 vCPUs (AMD EPYC).", "Together these used 2.2 vCPU-hours.", "Of these, the runs added for a study of the band edges with spin–orbit coupling (methods run: r²SCAN+SOC) used 76 vCPU-minutes.", "A calculation may also rest on runs that weren't added for it."]}}